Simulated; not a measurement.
{"formula": "C8H14CuN4O8", "space_group": "P2_1/c", "property": "magnetic ground state among collinear orders", "method": {"name": "r²SCAN+rVV10", "program": "dft", "known_error": "On insulators without a U in our tests, it told rightly whether a magnet has a net moment or is an antiferromagnet in 124 of 135, missed measured ordered moments by 0.4 μB on average, and gave an order to 9 of 22 that really have none. Its competing phases and elements may have used any of our builds. Put on one zero, their energies agreed within 0.13 meV per atom in nine of ten, but about one magnetic run in fifty ended in another state."}, "notes": ["The moments are spins alone, and a site's is that within a sphere whose radius is about 0.4 of its atom's shortest bond.", "A label such as O1 counts that element's sites, in the structure's order.", "r²SCAN binds monovalent Cu in oxides too weakly against divalent Cu and the metal, by about 0.1 eV for each Cu atom in our test against measurement. So it makes Cu₂O unstable against CuO and Cu, though the real one is stable.", "Without a U, the gap in r²SCAN+rVV10 of a compound with moments on an open d shell can be several times too narrow."], "caution": "Some of these results are doubtful; see the notes after them.", "values": {"magnetic_order": "ferromagnetic", "kind_of_order_is_decided_in_this_method": false, "net_moment_μB_per_formula_unit": 1.0, "magnetisation_T": 0.037, "site_moments_μB": {"Cu": 0.7, "O1": 0.06, "N2": 0.04}, "list_of_orders": [{"order": "spins opposed in all of the Cu–Cu pairs at 4.80 Å, all at 6.37 Å and half at 10.98 Å", "energy_meV_per_magnetic_atom": -0.1}, {"order": "spins opposed in all of the Cu–Cu pairs at 4.80 Å, none at 6.37 Å and half at 10.98 Å", "energy_meV_per_magnetic_atom": -0.1}, {"order": "spins opposed in none of the Cu–Cu pairs at 4.80 Å, all at 6.37 Å and all at 10.98 Å", "energy_meV_per_magnetic_atom": 0.0}, {"order": "spins opposed in none of the Cu–Cu pairs at 4.80 Å, all at 6.37 Å and none at 10.98 Å", "energy_meV_per_magnetic_atom": 0.0}, {"order": "parallel spins", "energy_meV_per_magnetic_atom": 0}]}, "structure": {"cell": {"a": 6.369, "b": 21.436, "c": 4.802, "beta": 108.12}, "sites": [["Cu", "2a", 0, 0, 0], ["C", "4e", 0.0794, 0.1777, 0.363], ["C", "4e", 0.216, 0.1145, 0.103], ["C", "4e", 0.2341, 0.1752, 0.2148], ["C", "4e", 0.325, 0.0794, 0.9226], ["O", "4e", 0.2516, 0.0237, 0.8574], ["O", "4e", 0.2616, 0.5516, 0.9184], ["O", "4e", 0.3405, 0.7202, 0.688], ["O", "4e", 0.4749, 0.1031, 0.8428], ["N", "4e", 0.0204, 0.6216, 0.1644], ["N", "4e", 0.0613, 0.0828, 0.1796], ["H", "4e", 0.0314, 0.2148, 0.4823], ["H", "4e", 0.1337, 0.6039, 0.068], ["H", "4e", 0.309, 0.5211, 0.0772], ["H", "4e", 0.3464, 0.2114, 0.1956], ["H", "4e", 0.3369, 0.7417, 0.5059], ["H", "4e", 0.3841, 0.5646, 0.8462], ["H", "4e", 0.4119, 0.6802, 0.6806]], "relaxed_in": "r²SCAN+rVV10", "starting_structure": "a measured one from the Crystallography Open Database"}, "ground_state": {"method": "r²SCAN+rVV10", "program": "dft", "energy_above_hull_meV_per_atom": 171}, "notes_on_the_results": {"notes": ["By their coarse meshes of k-points, the list's energies can be several meV off.", "The lowest orders that were compared lie within 1 meV per magnetic atom of each other, so in this method the crystal would order only below about 10 K, if at all, unless other pairs of spins couple more strongly.", "Its volume ends 5% smaller than in the measured structure from which it began. The calculation leaves out thermal and zero-point expansion.", "The magnetic order is undecided, since the lowest states are too close to rank with confidence. One of them has opposed spins and no net moment, and the values are for another.", "This is the lowest state found from nine collinear starts. The list's distances and energies, per Cu, are from rougher runs with fewer k-points, on the structure relaxed from parallel spins. The differences below zero are too small for those runs to tell, and the lowest had no final run. In the rougher runs, an opposed order at −0.1 meV per Cu has a gap in r²SCAN+rVV10 that is 0.07 eV wider than parallel spins'. The list leaves out further states, from 0.0 up."]}}